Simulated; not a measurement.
{"formula": "BaSr9Ca2", "space_group": "P4/mmm", "property": "Bader charges", "method": {"name": "r²SCAN, with Bader's analysis of the density", "program": "our DFT code", "known_error": "In our tests on over 100 crystals, our DFT code's and VASP's mean charges of an element differed by 0.01 e in the median, and by about 0.3 e at most, in perchlorates, where our DFT code's match a calculation with all the electrons."}, "notes": ["Sites are numbered by element in the order of the structure's list, and are given only where an element's atoms differ by 0.05 e or more.", "A Bader charge is not an oxidation state: in a salt it's usually smaller, and in an alloy it also counts how the atoms share the space.", "Our own script averages the atoms' charges, and gives any maximum of the density on a bond between two like atoms of a non-metal or metalloid to those atoms.", "Electrons between the atoms, as in an electride, count as an atom's unless the density has a maximum there."], "caution": "The crystal's structure or ground state is in some doubt; see the notes after the results.", "values": {"mean_charges_e": {"Ba": 0.46, "Sr": 0.23, "Ca": -1.28}, "charges_of_unlike_sites_e": {"Sr1": -0.04, "Sr2": 0.44, "Sr3": 0.31, "Sr4": 0.16}, "mean_basin_volumes_Å3": {"Ba": 51.7, "Sr": 50.8, "Ca": 79.3}}, "structure": {"cell": {"a": 6.057, "c": 18.186}, "sites": [["Ba", "1a", 0, 0, 0], ["Sr", "1c", 0.5, 0.5, 0], ["Sr", "2e", 0, 0.5, 0.5], ["Sr", "2h", 0.5, 0.5, 0.3393], ["Sr", "4i", 0, 0.5, 0.1771], ["Ca", "2g", 0, 0, 0.3383]], "relaxed_in": "r²SCAN", "starting_structure": "a calculated one from the Alexandria database"}, "ground_state": {"method": "r²SCAN", "program": "our DFT code", "energy_above_hull_meV_per_atom": 25, "magnetic_order": "ferromagnetic", "kind_of_order_is_decided_in_this_method": false}, "notes_on_the_results": {"notes": ["The remaining notes are on the crystal's structure and ground state.", "The magnetic order is undecided, since the lowest states are too close to rank with confidence. DFT often gives a metal weak moments that the real one lacks, so this one's may not be real."]}, "run_times": {"this_property": ["Our DFT code, r²SCAN single point with Bader charges (12 atoms, 128 k-points, spin-polarised): 5.6 min on 16 vCPUs (AMD EPYC)."]}}